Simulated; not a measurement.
{"formula": "Sc2ZrGa6", "space_group": "P6/mmm", "property": "optical response and colour of a metal", "method": {"name": "r²SCAN", "program": "dft", "known_error": "In our tests on 21 metals, its reflectance near 633 nm missed the measured one by 4 percentage points in the median, but by 19 to 28 in copper, TiN and AuAl₂, and in an earlier test by 38 in VN."}, "notes": ["The spectrum is that of independent particles, without local fields or spin–orbit coupling. The free electrons' damping isn't calculated, but taken as 0.1 eV. The transitions between bands are smeared by 0.1 eV, and their lifetimes, which would smooth peaks and dips, are left out.", "A reflectance is a flat surface's at normal incidence, and the colour is that of its mirror reflection in daylight. They and ε are means over polarisations. The film is free-standing and has that mean ε, and the sunlight is AM1.5G. The sphere is far smaller than the wavelength, and a value for a range is a mean over photon energy. The dip is the lowest clear local minimum from 390 to 750 nm, and its place is only rough.", "The lowest plasmon is taken as the first energy at which ε₁ rises through zero with an ε₂ under 2, or under 5 if that zero is sharp. The strongest peak of energy loss can lie far higher. Over 8 eV ε₁ often grazes zero, so the plasmon can be many eV wide, and another zero could have counted. Its energy hasn't been tested against measurement."], "structure": {"cell": {"a": 7.359, "c": 3.352}, "sites": [["Sc", "2c", "1/3", "2/3", 0], ["Zr", "1a", 0, 0, 0], ["Ga", "6k", 0.3338, 0, 0.5]], "relaxed_in": "r²SCAN", "starting_structure": "a calculated one from the Alexandria database"}, "values": {"unscreened_plasma_energy_of_free_electrons_eV": 4.53, "least_unscreened_plasma_energy_over_polarisations_eV": 3.61, "polarisation_of_plasmon_and_onset": "along c", "lowest_plasmon_eV": 15.41, "interband_onset_eV": null, "reflectance_percent": {"450 nm": 54, "550 nm": 51, "633 nm": 51, "650 nm": 51}, "permittivity_at_633_nm": {"ε1": 5.4, "ε2": 20}, "dip_in_reflectance": {"wavelength_nm": 620, "reflectance_percent": 51}, "interband_ε2": {"0.5 eV": 32, "0.75 eV": 36, "1 eV": 30, "1.25 eV": 25, "1.5 eV": 23, "2 eV": 20, "3 eV": 21, "5 eV": 12}, "colour_CIELAB": {"L*": 77, "a*": 1, "b*": -2, "C*": 2}, "sunlight_absorbed_by_an_opaque_piece_percent": 44, "daylight_through_a_10_nm_film_percent": 21, "width_of_hyperbolic_range_eV": 0.0, "absorption_of_a_small_sphere_in_water_um2_per_um3": {"400 to 700 nm": 11, "700 to 1350 nm": 5.2}, "mean_interband_ε2_from_800_to_2500_nm": 29}, "ground_state": {"method": "r²SCAN", "program": "dft", "energy_above_hull_meV_per_atom": 41, "magnetic_order": "none"}, "notes_on_the_results": {"notes": ["The free electrons' plasma energy is 4.53 eV (3.6 across c and 6.0 along c). The plasmon is given for light polarised along c, where the crystal conducts best. That polarisation's ε₁ first rises through zero at 1.94 eV, but with an ε₂ of 19 that is too damped to count as a plasmon. The lowest zero that is sharp, or has little loss, is the plasmon at 15.41 eV.", "For light polarised along c, the ε₂ of the transitions between bands is already over 1 at 0.3 eV, the lowest energy that is looked at, so no onset is given. A clear window, in which it stays under 1 just above the plasmon, is looked for only where the plasmon lies under 5 eV.", "At 633 nm, depending on the polarisation, it reflects 50% across c and 53% along c, a contrast of 3 points.", "The absorption of a small sphere of it in water has no strong, clear peak between 0.5 and 5 eV, but rises to 41 μm² per μm³ by 5 eV. The sphere's plasmon needs ε₁ near −3.5 and a small ε₂.", "From 0.70 eV to 1.93 eV, ε₁ is negative for one polarisation and positive for another, and that is the widest of several such stretches. But to count as hyperbolic it has to be larger in size than ε₂ in both, and no such range is 0.05 eV wide. Within that stretch it comes nearest at 1.31 eV, where ε is 5.1 + 27i across c and −4.3 + 22i along c."]}, "run_times": {"this_property": ["r²SCAN single point with independent-particle optics (9 atoms, 468 k-points, 120 bands, k·p interpolation between the k-points): 37 s on 4 vCPUs (AMD EPYC)."]}}